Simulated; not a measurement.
{"formula": "C19H24Cl2N2O9", "space_group": "P1", "property": "orbital make-up of the electronic states", "method": {"name": "r²SCAN+rVV10, with Löwdin's projections of the states", "program": "our DFT code", "known_error": "In our tests on 61 crystals, our DFT code and VASP agreed within 0.05 eV on a centre and 1 point on a share nine times in ten, but another choice of orbitals often changes a share by 10 to 60% of itself, and typically moves a centre by 0.1 eV, or by 0.3 for an early metal's d and 0.7 for a metal's p."}, "notes": ["Our DFT code projects the states on free atoms' orbitals, made orthogonal by Löwdin's method, and our own script averages over energy, so counts and shares are approximate.", "A shell's centre is the mean energy of the middle 80% of its filled states, over all its element's atoms, and its marks are the means around their 10% and 90% points. Its count includes its share of the bonds, so a formally empty shell has one too.", "Energies are from the valence-band top, and states are counted down to −12 eV. A shell may have gaps between its marks, so its centre is a mean and needn't be a level. Weight in a distant band can pull a mark far out, and the centre too.", "The shares of the highest filled and the lowest empty state are means over any states that are degenerate with them. Those within 0.3 eV can differ, since a flatter band nearby can outweigh that state.", "The rest of the states lies in shells that aren't named, such as most elements' outer s, or in no orbital, as between the atoms.", "The remaining notes are on the crystal's structure and ground state.", "In a crystal of molecules, the gap in r²SCAN+rVV10 was typically 35 to 45% narrower than by G₀W₀ in our tests."], "caution": "Some of these results are doubtful; see the notes after them.", "values": {"filled_shells": {"C 2p": {"electrons_per_atom": 2.9, "centre_eV": -4.4, "lower_mark_eV": -8.9, "upper_mark_eV": -0.9}, "H 1s": {"electrons_per_atom": 0.7, "centre_eV": -5.19, "lower_mark_eV": -9.7, "upper_mark_eV": -1.9}, "O 2p": {"electrons_per_atom": 4.7, "centre_eV": -3.17, "lower_mark_eV": -7.8, "upper_mark_eV": -0.6}, "N 2p": {"electrons_per_atom": 3.4, "centre_eV": -6.68, "lower_mark_eV": -10.6, "upper_mark_eV": -2.5}, "Cl 3p": {"electrons_per_atom": 1.4, "centre_eV": -7.62, "lower_mark_eV": -8.1, "upper_mark_eV": -5.9}}, "shares_within_0.3_eV_of_the_valence_band_top_percent": {"C 2p": 89, "O 2p": 5, "N 2p": 4, "H 1s": 2, "the rest": 1}, "shares_within_0.3_eV_of_the_conduction_band_bottom_percent": {"C 2p": 79, "N 2p": 16, "H 1s": 1, "O 2p": 1, "the rest": 3}, "shares_of_the_highest_filled_state_percent": {"C 2p": 91, "N 2p": 3, "H 1s": 3, "O 2p": 2, "the rest": 1}, "shares_of_the_lowest_empty_state_percent": {"C 2p": 78, "N 2p": 17, "H 1s": 1, "O 2p": 1, "the rest": 3}}, "structure": {"cell": {"a": 6.326, "b": 7.658, "c": 11.16, "alpha": 88.3, "beta": 76.46, "gamma": 83.81}, "sites": [["C", "1a", 0, 0, 0], ["C", "1a", -0.0044, 0.1447, 0.9224], ["C", "1a", 0.0781, 0.0919, 0.4878], ["C", "1a", 0.2319, 0.9988, 0.4057], ["C", "1a", 0.3636, 0.6786, 0.3595], ["C", "1a", 0.3694, 0.8409, 0.4375], ["C", "1a", 0.4469, 0.7851, 0.8259], ["C", "1a", 0.446, 0.9384, 0.7531], ["C", "1a", 0.581, 0.7599, 0.9066], ["C", "1a", 0.5825, 0.0641, 0.7591], ["C", "1a", 0.611, 0.8739, 0.4214], ["C", "1a", 0.6658, 0.7793, 0.2034], ["C", "1a", 0.7132, 0.9183, 0.2871], ["C", "1a", 0.7227, 0.8861, 0.9169], ["C", "1a", 0.7225, 0.0373, 0.84], ["C", "1a", 0.7375, 0.5602, 0.3665], ["C", "1a", 0.7351, 0.7062, 0.4583], ["C", "1a", 0.8567, 0.7245, 0.0933], ["C", "1a", 0.863, 0.872, 0.9996], ["H", "1a", -0.0116, 0.2099, 0.4617], ["H", "1a", 0.038, 0.0533, 0.5842], ["H", "1a", 0.112, 0.9898, 0.0601], ["H", "1a", 0.0967, 0.2505, 0.9202], ["H", "1a", 0.1455, 0.6013, 0.083], ["H", "1a", 0.2652, 0.0402, 0.3096], ["H", "1a", 0.2572, 0.7044, 0.2955], ["H", "1a", 0.3133, 0.5663, 0.4173], ["H", "1a", 0.3058, 0.8068, 0.5338], ["H", "1a", 0.34, 0.6864, 0.8191], ["H", "1a", 0.3351, 0.9574, 0.692], ["H", "1a", 0.5251, 0.8272, 0.166], ["H", "1a", 0.58, 0.6403, 0.9608], ["H", "1a", 0.5829, 0.5226, 0.2261], ["H", "1a", 0.5822, 0.1835, 0.7042], ["H", "1a", 0.6209, 0.982, 0.4809], ["H", "1a", 0.6485, 0.0477, 0.2605], ["H", "1a", 0.6583, 0.6666, 0.5517], ["H", "1a", 0.6717, 0.4431, 0.412], ["H", "1a", 0.8249, 0.6045, 0.0528], ["H", "1a", 0.8594, 0.2689, 0.7904], ["H", "1a", 0.8892, 0.919, 0.2758], ["H", "1a", 0.8985, 0.5238, 0.3077], ["H", "1a", 0.9016, 0.7305, 0.4586], ["O", "1a", 0.0064, 0.7233, 0.6738], ["O", "1a", 0.0538, 0.6955, 0.1328], ["O", "1a", 0.0437, 0.5206, 0.8342], ["O", "1a", 0.2583, 0.3579, 0.2326], ["O", "1a", 0.2685, 0.4742, 0.6333], ["O", "1a", 0.3137, 0.4037, 0.0166], ["O", "1a", 0.4064, 0.1224, 0.0943], ["O", "1a", 0.6169, 0.3553, 0.1088], ["O", "1a", 0.8897, 0.439, 0.6733], ["N", "1a", 0.5893, 0.6244, 0.2832], ["N", "1a", 0.8601, 0.1602, 0.8473], ["Cl", "1a", 0.0538, 0.5406, 0.7031], ["Cl", "1a", 0.3967, 0.3083, 0.1138]], "relaxed_in": "r²SCAN+rVV10", "starting_structure": "a measured one from the Crystallography Open Database"}, "ground_state": {"method": "r²SCAN+rVV10", "program": "our DFT code", "energy_above_hull_meV_per_atom": 503, "magnetic_order": "none"}, "notes_on_the_results": {"notes": ["What a shell has below the lowest energy that is counted, as in the 2s bands of N, O and F, is left out, so its count can be short. That limit may run through a band here, so the marks and centres of N 2p may depend on it.", "The remaining notes are on the crystal's structure and ground state.", "Its volume ends 7% smaller than in the measured structure from which it began. The calculation leaves out thermal and zero-point expansion."]}, "run_times": {"this_property": ["Our DFT code, r²SCAN+rVV10 single point with density of states (56 atoms, 48 k-points, 360-point k-mesh for the density of states): 3.2 min on 16 vCPUs (AMD EPYC)."]}}